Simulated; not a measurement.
{"formula": "CaRh5As2", "space_group": "Immm", "property": "relaxed structure and formation energy", "method": {"name": "r²SCAN", "program": "dft", "known_error": "On compounds other than oxides and halides in our tests, it missed measured formation enthalpies by 0.06 eV per atom and volumes by 1.6% on average. Its competing phases and elements may have used any of our builds. Put on one zero, their energies agreed within 0.13 meV per atom in nine of ten, but about one magnetic run in fifty ended in another state."}, "notes": ["A learned potential took the relaxation's first steps, and DFT finished it. No distortion of lower symmetry was looked for, except any that an order of spins or orbitals brings, so the crystal may be unstable against one.", "The hull is built from a list of measured and predicted phases of these elements, in the same method. Most of those were relaxed by a learned potential and then loosely by DFT, which in a few left the potential's cell as it was.", "In our tests the cohesive energies of 22 transition metals missed by 0.4 eV per atom on average, and a compound carries its elements' errors in proportion.", "The states at the Fermi level are averaged over about 0.1 eV.", "A label such as Rh1 counts that element's sites, in the structure's order.", "The formation energy is relative to fcc Ca, fcc Rh and black As (not its usual form).", "Our list of phases has no other structure of this formula, so none was compared."], "values": {"formation_energy_eV_per_atom": -0.565, "energy_above_hull_meV_per_atom": 65, "cohesive_energy_eV_per_atom": 4.94, "band_gap_eV": 0.0, "states_at_fermi_level_per_eV_per_atom": 0.57, "unenhanced_sommerfeld_coefficient_mJ_per_K2_per_mol_of_atoms": 1.34, "density_g_per_cm3": 8.95, "volume_Å3_per_atom": 16.33, "magnetic_order": "none", "dimensions_of_bonding": 3, "is_polar": false, "nearest_neighbours_Å": {"Rh–As": 2.36, "Ca–As": 3.11}, "neighbours": {"Ca": "4 As at 3.11 Å [CaAs₄ square, angles 78 to 102°]", "Rh1": "2 As at 2.37 Å (180° apart) and 8 Rh at 2.77 Å", "Rh2": "3 As (1 at 2.36 and 2 at 2.57 Å) and 6 Rh at 2.72 to 2.88 Å", "As": "7 Rh (2 at 2.36, 1 at 2.37 and 4 at 2.57 Å) and 2 Ca at 3.11 Å"}, "shortest_distances_of_other_pairs_Å": {"Ca–Rh": 3.22, "Ca–Ca": 3.91}, "lowest_mixture_of_other_formulas": [{"formula": "Ca5Rh19As12", "space_group": "P-62m", "share_of_atoms": 0.75, "formation_energy_eV_per_atom": -0.804, "structure_is_by_analogy": true}, {"formula": "Rh", "share_of_atoms": 0.188}, {"formula": "CaRh2", "space_group": "P6_3/mmc", "share_of_atoms": 0.062, "formation_energy_eV_per_atom": -0.448, "structure_is_by_analogy": true}], "energy_above_that_mixture_meV_per_atom": 65}, "structure": {"cell": {"a": 3.906, "b": 6.986, "c": 9.576}, "sites": [["Ca", "2a", 0, 0, 0], ["Rh", "2d", 0.5, 0, 0.5], ["Rh", "8l", 0, 0.195, 0.3528], ["As", "4j", 0.5, 0, 0.253]], "relaxed_in": "r²SCAN", "before_relaxation": {"source": "a calculated one from the Alexandria database", "space_group": "Immm", "cell": {"a": 3.918, "b": 7.068, "c": 9.694}, "sites": [["Ca", "2a", 0, 0, 0], ["Rh", "2d", 0.5, 0, 0.5], ["Rh", "8l", 0, 0.196, 0.3532], ["As", "4j", 0.5, 0, 0.2535]]}}, "notes_on_the_results": {"notes": ["Through its 4 As, Ca shares edges with 2 Ca and 4 Rh, and corners with 20 Rh. Through its 2 As, Rh1 shares corners with 4 Ca and 12 Rh (Rh–As–Rh 68 to 115°). Through its 3 As, Rh2 shares edges with 1 Ca and 3 Rh, and corners with 4 Ca and 12 Rh (Rh–As–Rh 68 to 136°).", "No lower state came from starting with parallel or opposed spins."]}, "run_times": {"relaxation_and_ground_state": ["The learned potential PET-MAD, first guess at the structure, which DFT may not use (8 atoms): 18 s on 4 vCPUs (Intel Xeon).", "r²SCAN single point, 9 runs (8 atoms): from 8 s (72 k-points, spin-polarised) to 28 s (288 k-points, spin-polarised, light settings) on 4 vCPUs (AMD EPYC), summing to 2.9 min.", "r²SCAN single point, 2 runs (spin-polarised, light settings): 6 s (8 atoms, 288 k-points) and 6 s (16 atoms, 144 k-points) on 16 vCPUs (AMD EPYC).", "r²SCAN relaxation (8 atoms, 288 k-points, 6 steps): 9 s on 16 vCPUs (AMD EPYC).", "r²SCAN single point with band energies (8 atoms, 320 k-points, bands at 286 k-points): 10 s on 16 vCPUs (AMD EPYC).", "Together these used 21 vCPU-minutes."]}}